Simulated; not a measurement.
{"material": "amorphous SiO₂/largely crystalline HfO₂ with an oxide layer of 75% Ce and 25% Gd", "family": "dipole layers between amorphous silica and largely crystalline hafnia", "design": {"dopant": "Ce", "codopant": "Gd", "share": 25}, "added_cations_1e14_per_cm2": {"Ce": 5.44, "Gd": 1.81}, "method": "Learned potentials made this structure. NEP89 quenched the two films, and PET-MAD relaxed them, and then, with every mass set to 25 u, melted the middle of the stack at 5000 K, held it at 3200 K for 4.5 ps, cooled it to 1400 K in 9 ps and then to 100 K, and relaxed it. r²SCAN in VASP at 420 eV (PAW, Γ point, dipole correction) then relaxed it for up to 12 steps, towards 0.12 eV/Å. Atoms tagged 0 stayed where the potentials put them, and those tagged 2 moved as one body. A threshold shift is the vacuum step of a blank, which is the same stack with a layer of HfO₂, less this stack's. The learned potential is poor for open 4f shells, so it melted Y in place of Gd, and only the DFT relaxation tells the two apart. There Gd is trivalent, with its 4f electrons held in the core, so their levels are left out of the gap. Our DFT code has no PAW file of Eu, Gd or Yb with 4f in the core, so VASP calculated these cells. The undoped ones are our DFT code's.", "check_against_measurements": "This method missed its check: for six elements, differences between mean shifts were 0.32 V off, where 0.25 was allowed and predicting no change gives 0.44. That supports a large change's direction, and not its size. The other quantities are unchecked. No measured shift was compared for Ce. Measured with Gd alone, in other stacks: about −0.35 V from a cap of unknown dose, though +0.11 V without the gate's silicon overlayer (Caraveo-Frescas et al., Applied Physics Letters, 2012).", "limits": "There is no silicon channel, gate metal or fixed charge, and the layer was put at the interface by hand. The potentials have no explicit long-range electrostatics. PET-MAD's energies favour large dipoles more than r²SCAN's do, so it probably exaggerates differences between layers. The slab's free faces can set its gap. The melt's height is fixed by an assumed volume for each oxide, which the added thickness mostly repeats.", "note": "This is one small glass. Its step scatters from glass to glass by 0.6 to 1.2 V, depending on the layer, so only the mean of many is a prediction. A state's shares are of its weight inside VASP's PAW spheres, and another division would give other shares.", "zero_of_the_shifts": "The blank only adds HfO₂ to HfO₂, which should shift nothing, yet its vacuum step lies 0.26 ± 0.05 V from that of the stack with no layer, for an unknown cause. So the zero of these shifts is unsure by about that much, and those from the blank were mostly more negative than the measured ones.", "threshold_shift_of_all_cells_V": {"mean": -0.508, "standard_error": 0.065, "cells": 121, "mean_from_the_stack_with_no_layer": -0.233}, "left_out_of_the_mean_because": "the gap was under 0.2 eV", "r2SCAN": {"vacuum_step_hafnia_less_silica_eV": 0.652, "slab_gap_eV": 0.053, "highest_filled_state_shares": {"O": 0.94, "Si": 0.0, "Hf": 0.06, "Gd": 0.0, "Ce": 0.0}, "lowest_empty_state_shares": {"O": 0.0, "Si": 0.0, "Hf": 0.0, "Gd": 0.0, "Ce": 1.0}, "threshold_shift_V": -2.075, "largest_force_left_eV_per_angstrom": 1.546, "dopants": {"Ce": {"effective_coordination_number": 4.97, "oxygen_bond_angstrom": 2.257, "share_of_its_oxygens_on_Si": 0.41, "share_of_its_oxygens_on_Hf": 0.67}, "Gd": {"effective_coordination_number": 5.57, "oxygen_bond_angstrom": 2.326, "share_of_its_oxygens_on_Si": 0.62, "share_of_its_oxygens_on_Hf": 0.69}}, "Si_O_Si_bridges": 38, "oxygens_on_one_Si": 20, "O_O_bonds": 0}, "structure_from_the_learned_potentials": {"cell_angstrom": [10.5, 10.5, 30.0], "elements": "O O Si O O O O O O Si Si O Si Si Si O O O Si O O O Si O O O Si Si O O Si O O O Si O Si O O Si O O O O O Si O Si O Si Si O O Si Si Si O O O O O Si O O O O Si Si O O O O Hf Hf O Hf O O Hf O Hf O O Hf Hf O Hf O Hf O O O O O O Hf O O O O O Hf O Hf O O Hf Hf O O Hf O O O O O O O O O Hf O O O O Hf O O Hf Hf Hf O O Hf O Hf Hf O O O O O Hf O O Gd O O Ce O O O O Ce Ce Gd O O O Ce O O O O Ce O Ce", "tags": "10000100011111010100010000011110100100011101110110011100100100010010101011121212111122212122221111112211112121212221212212112212111122222222112211111111111111111111111", "positions_angstrom": [[5.39, 4.321, 10.474], [2.27, 1.735, 8.679], [4.449, 5.534, 6.481], [8.019, 7.15, 5.489], [8.524, 3.012, 6.713], [0.376, 6.682, 11.259], [5.318, 6.712, 5.74], [0.569, 9.319, 8.929], [6.514, 10.289, 7.979], [2.749, 0.704, 9.946], [5.054, 7.19, 13.838], [5.77, 8.475, 9.92], [9.6, 6.813, 15.643], [1.253, 10.076, 12.425], [6.81, 8.898, 8.796], [4.69, 10.477, 19.044], [5.598, 1.404, 6.116], [8.319, 9.163, 9.464], [6.651, 0.181, 6.381], [6.735, 7.722, 7.687], [9.37, 0.597, 8.132], [4.876, 0.915, 13.701], [8.494, 4.187, 7.826], [1.124, 5.967, 8.604], [9.398, 8.479, 7.18], [2.342, 7.92, 7.458], [1.857, 1.486, 7.091], [9.812, 3.761, 10.448], [4.008, 1.027, 10.931], [4.401, 6.102, 14.839], [6.987, 1.594, 17.625], [7.057, 4.287, 8.526], [6.249, 2.051, 11.636], [2.818, 5.676, 6.387], [5.484, 4.293, 8.871], [1.962, 6.333, 13.504], [4.62, 2.615, 6.614], [8.17, 0.663, 5.944], [8.886, 5.684, 7.41], [6.072, 8.366, 11.507], [6.637, 7.067, 14.2], [7.083, 4.402, 12.679], [1.88, 10.378, 6.859], [5.017, 7.331, 12.183], [8.921, 5.005, 10.934], [1.253, 5.698, 10.184], [4.791, 5.529, 8.077], [1.811, 6.999, 12.054], [7.59, 7.906, 11.769], [1.972, 9.331, 8.093], [1.638, 6.504, 7.138], [10.102, 1.304, 15.185], [4.403, 8.646, 14.22], [5.829, 3.694, 11.924], [9.27, 1.555, 6.809], [6.573, 7.714, 6.067], [10.109, 9.96, 12.578], [0.367, 1.914, 6.532], [4.869, 4.063, 5.882], [6.018, 9.988, 11.919], [4.868, 2.918, 8.215], [9.285, 6.987, 6.527], [3.149, 9.836, 9.085], [0.901, 4.171, 10.556], [9.59, 3.572, 8.854], [6.321, 9.27, 5.594], [5.142, 0.894, 12.107], [9.541, 9.507, 8.436], [1.568, 0.447, 11.067], [3.066, 2.214, 6.294], [2.655, 6.248, 10.843], [0.346, 6.641, 6.136], [4.234, 2.125, 19.363], [9.43, 9.944, 14.674], [5.405, 8.536, 16.785], [3.083, 0.878, 22.974], [8.753, 4.787, 18.704], [8.333, 9.97, 22.495], [5.379, 9.407, 20.56], [6.582, 7.565, 24.509], [8.407, 10.163, 20.147], [7.116, 8.539, 20.217], [10.079, 5.994, 20.921], [4.798, 5.812, 19.96], [10.083, 6.126, 22.985], [3.079, 4.752, 24.459], [8.336, 3.461, 24.082], [6.441, 3.983, 15.526], [4.834, 8.713, 24.079], [4.406, 7.881, 19.539], [1.334, 7.242, 22.693], [4.832, 1.996, 22.688], [4.834, 7.244, 22.691], [3.081, 10.002, 24.442], [9.563, 7.797, 14.314], [0.527, 8.148, 17.987], [9.626, 8.649, 19.421], [10.209, 4.233, 13.654], [3.396, 10.25, 16.189], [6.607, 0.526, 20.886], [10.082, 7.564, 24.508], [3.083, 6.125, 22.985], [3.014, 1.217, 20.771], [1.288, 1.007, 19.663], [2.446, 7.806, 17.067], [2.531, 3.184, 15.196], [6.582, 6.128, 22.982], [3.76, 9.021, 17.91], [10.087, 2.311, 24.502], [0.668, 6.361, 15.746], [8.333, 8.716, 24.08], [6.008, 1.213, 16.325], [8.338, 4.72, 22.502], [1.337, 1.996, 22.683], [1.329, 9.967, 22.495], [2.744, 1.795, 18.124], [6.585, 10.008, 24.451], [9.183, 7.41, 17.083], [4.838, 9.968, 22.496], [10.088, 4.754, 24.46], [1.287, 5.175, 20.298], [3.083, 2.308, 24.509], [6.553, 5.965, 20.857], [1.969, 8.595, 12.23], [4.829, 4.718, 22.503], [4.832, 3.461, 24.084], [1.753, 9.709, 18.778], [6.584, 4.754, 24.453], [9.904, 3.306, 18.067], [5.601, 9.928, 15.391], [1.255, 4.684, 14.769], [0.787, 3.327, 19.601], [8.332, 7.244, 22.691], [10.085, 0.876, 22.976], [6.583, 2.314, 24.505], [1.333, 8.711, 24.08], [6.583, 0.879, 22.977], [3.086, 7.562, 24.511], [10.082, 10.006, 24.45], [8.334, 1.995, 22.689], [2.982, 6.082, 20.889], [0.407, 9.38, 16.087], [1.336, 3.46, 24.081], [1.333, 4.716, 22.5], [4.582, 3.584, 12.896], [2.246, 8.363, 14.998], [7.555, 9.699, 15.132], [9.477, 2.347, 11.139], [8.477, 6.143, 12.693], [10.07, 0.75, 20.72], [7.767, 0.4, 18.399], [3.942, 4.069, 19.531], [0.933, 6.373, 18.768], [1.555, 1.148, 16.227], [8.664, 3.141, 14.877], [4.685, 2.856, 14.878], [1.755, 10.449, 13.9], [0.17, 1.372, 17.961], [8.216, 1.196, 13.503], [6.352, 6.014, 16.233], [0.1, 3.757, 16.287], [8.243, 2.525, 17.045], [6.046, 2.451, 18.592], [8.572, 5.589, 15.255], [8.383, 0.66, 11.617], [5.935, 5.931, 18.222], [8.359, 6.575, 19.687]]}, "structure_after_r2SCAN": {"cell_angstrom": [10.5, 10.5, 30.0], "elements": "O O Si O O O O O O Si Si O Si Si Si O O O Si O O O Si O O O Si Si O O Si O O O Si O Si O O Si O O O O O Si O Si O Si Si O O Si Si Si O O O O O Si O O O O Si Si O O O O Hf Hf O Hf O O Hf O Hf O O Hf Hf O Hf O Hf O O O O O O Hf O O O O O Hf O Hf O O Hf Hf O O Hf O O O O O O O O O Hf O O O O Hf O O Hf Hf Hf O O Hf O Hf Hf O O O O O Hf O O Gd O O Ce O O O O Ce Ce Gd O O O Ce O O O O Ce O Ce", "tags": "10000100011111010100010000011110100100011101110110011100100100010010101011121212111122212122221111112211112121212221212212112212111122222222112211111111111111111111111", "positions_angstrom": [[5.305, 4.385, 10.448], [2.27, 1.735, 8.679], [4.449, 5.534, 6.481], [8.019, 7.15, 5.489], [8.524, 3.012, 6.713], [0.388, 6.747, 11.231], [5.318, 6.712, 5.74], [0.569, 9.319, 8.929], [6.514, 10.289, 7.979], [2.745, 0.721, 9.938], [5.079, 7.271, 13.893], [5.76, 8.492, 9.914], [9.586, 6.962, 15.643], [1.202, 10.161, 12.406], [6.81, 8.898, 8.796], [4.504, 10.608, 19.143], [5.598, 1.404, 6.116], [8.319, 9.161, 9.451], [6.651, 0.181, 6.381], [6.735, 7.722, 7.687], [9.37, 0.597, 8.132], [4.862, 0.963, 13.666], [8.494, 4.187, 7.826], [1.124, 5.967, 8.604], [9.398, 8.479, 7.18], [2.342, 7.92, 7.458], [1.857, 1.486, 7.091], [9.816, 3.808, 10.45], [3.997, 1.083, 10.902], [4.475, 6.115, 14.854], [6.873, 1.752, 17.711], [7.057, 4.287, 8.526], [6.228, 2.142, 11.584], [2.818, 5.676, 6.387], [5.484, 4.293, 8.871], [1.942, 6.409, 13.5], [4.62, 2.615, 6.614], [8.17, 0.663, 5.944], [8.886, 5.684, 7.41], [6.082, 8.451, 11.511], [6.67, 7.2, 14.245], [6.969, 4.547, 12.578], [1.88, 10.378, 6.859], [5.035, 7.44, 12.228], [8.941, 5.075, 10.911], [1.273, 5.742, 10.195], [4.791, 5.529, 8.077], [1.811, 7.08, 12.053], [7.617, 8.049, 11.767], [1.972, 9.331, 8.093], [1.638, 6.504, 7.138], [9.99, 1.449, 15.168], [4.393, 8.703, 14.298], [5.74, 3.757, 11.887], [9.27, 1.555, 6.809], [6.573, 7.714, 6.067], [10.048, 10.061, 12.531], [0.367, 1.914, 6.532], [4.869, 4.063, 5.882], [6.012, 10.087, 11.841], [4.868, 2.918, 8.215], [9.285, 6.987, 6.527], [3.149, 9.836, 9.085], [0.906, 4.215, 10.57], [9.59, 3.572, 8.854], [6.321, 9.27, 5.594], [5.13, 0.977, 12.076], [9.541, 9.507, 8.436], [1.544, 0.508, 11.04], [3.066, 2.214, 6.294], [2.67, 6.317, 10.847], [0.346, 6.641, 6.136], [4.101, 2.257, 19.446], [9.379, 10.038, 14.66], [5.337, 8.721, 16.892], [2.904, 1.022, 23.005], [8.608, 5.056, 18.568], [8.154, 10.114, 22.526], [5.22, 9.518, 20.635], [6.403, 7.709, 24.54], [8.236, 10.312, 20.235], [6.96, 8.69, 20.23], [9.923, 6.122, 20.974], [4.608, 5.942, 20.016], [9.904, 6.27, 23.016], [2.9, 4.896, 24.49], [8.157, 3.605, 24.113], [6.469, 4.052, 15.451], [4.655, 8.857, 24.111], [4.254, 8.013, 19.567], [1.155, 7.386, 22.724], [4.653, 2.14, 22.72], [4.654, 7.388, 22.722], [2.902, 10.146, 24.473], [9.579, 7.938, 14.292], [0.407, 8.366, 18.067], [9.488, 8.797, 19.494], [10.18, 4.358, 13.647], [3.341, 10.396, 16.2], [6.428, 0.648, 20.926], [9.902, 7.708, 24.539], [2.904, 6.269, 23.017], [2.816, 1.415, 20.8], [1.102, 1.223, 19.733], [2.307, 8.002, 17.142], [2.468, 3.33, 15.268], [6.403, 6.272, 23.014], [3.659, 9.187, 17.971], [9.908, 2.455, 24.533], [0.652, 6.498, 15.735], [8.154, 8.86, 24.111], [5.938, 1.326, 16.395], [8.159, 4.864, 22.534], [1.158, 2.14, 22.714], [1.15, 10.111, 22.526], [2.651, 1.984, 18.144], [6.406, 10.152, 24.483], [9.144, 7.62, 17.044], [4.66, 10.112, 22.527], [9.909, 4.898, 24.491], [1.14, 5.341, 20.36], [2.904, 2.452, 24.54], [6.373, 6.142, 20.87], [1.916, 8.681, 12.203], [4.65, 4.862, 22.534], [4.654, 3.605, 24.115], [1.607, 9.945, 18.786], [6.405, 4.898, 24.485], [9.768, 3.537, 18.087], [5.547, 10.031, 15.466], [1.182, 4.806, 14.807], [0.61, 3.513, 19.623], [8.153, 7.389, 22.722], [9.906, 1.02, 23.007], [6.404, 2.458, 24.536], [1.154, 8.855, 24.111], [6.404, 1.023, 23.008], [2.907, 7.706, 24.542], [9.904, 10.15, 24.482], [8.156, 2.14, 22.72], [2.814, 6.238, 20.926], [0.322, 9.58, 16.109], [1.157, 3.604, 24.112], [1.154, 4.86, 22.531], [4.477, 3.622, 12.835], [2.167, 8.479, 15.026], [7.512, 9.829, 15.138], [9.446, 2.407, 11.151], [8.405, 6.211, 12.724], [9.899, 0.911, 20.744], [7.674, 0.556, 18.461], [3.764, 4.185, 19.616], [0.781, 6.593, 18.863], [1.481, 1.283, 16.33], [8.606, 3.184, 14.887], [4.631, 2.903, 14.861], [1.672, 10.558, 13.88], [0.066, 1.589, 17.962], [8.136, 1.256, 13.431], [6.406, 6.057, 16.323], [0.023, 3.917, 16.309], [8.121, 2.703, 17.108], [5.936, 2.589, 18.702], [8.576, 5.725, 15.25], [8.342, 0.694, 11.563], [5.631, 5.996, 18.195], [8.241, 6.768, 19.816]]}, "run_times": ["melt and quench of 2 cells with the learned potential PET-MAD, 64 runs (167 atoms): 2,707 to 6,148 s each on 4 vCPUs (AMD EPYC, Intel Xeon).", "r²SCAN relaxation in VASP, 127 runs (167 atoms): 1,610 to 22,745 s each on 16 vCPUs (AMD EPYC, Intel Xeon).", "HSE06 single point in VASP, 4 runs (167 atoms): 1,684 to 2,945 s each on 16 vCPUs (AMD EPYC, Intel Xeon).", "r²SCAN relaxation in VASP, with no result as it passed its time limit: 24,004 s on 16 vCPUs (Intel Xeon)."]}